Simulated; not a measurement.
{"series": "Capture at the levels of Mg_Al–N_O in α-Al₂O₃", "what_changes": "the charge", "about": "These values are gathered from the members' own records, and the series may have further members that aren't given here. A pair of members is compared in the methods that have both. The methods disagree on it if two put it in opposite orders, each by more than any stated margin, and it's otherwise too close to tell if one is within that margin. Signs are counted likewise. A percentage is null where the mean size is within the margin. Agreement between methods doesn't show that they're right.", "quantities": [{"quantity": "the level above the valence band, in eV", "methods_and_checks": ["DFT, in supercells of 120 to 224 sites, with the screened hybrid HSE06, r²SCAN with 1/ε∞ of exact exchange (DD-r²SCAN), the middle-range hybrid HISS and plain r²SCAN. Each has its own band edges and its own curves, along the line between the two charges' minima. A small v is a vacancy. HSE06's levels passed their lab check, missing 55 measured ones, mostly in Si, Ge and GaN, by 0.13 eV on average (10% of the gap), while HISS's and r²SCAN's failed it. HSE06's differences within a host missed by 0.14 eV, nearly their own mean size, its only three in oxides were about 0.4 eV too shallow, and no gate oxide or silicon nitride was checked."], "members": [{"member": "(+1/0)", "note": "Its own record has further notes.", "HSE06": 1.62, "DD-r²SCAN": 2.4, "HISS": 2.13, "r²SCAN": 0.57}, {"member": "(0/-1)", "HSE06": 1.92, "DD-r²SCAN": 2.98, "HISS": 2.5, "r²SCAN": 1.21}, {"member": "(-1/-2)", "note": "Its own record has further notes.", "HSE06": 3.95, "DD-r²SCAN": 5.16, "HISS": 4.66, "r²SCAN": 3.22}], "agreement": {"margin": 0.03, "all methods": {"on_each_member's_sign": {"agree": 3, "disagree": 0}, "on_each_pair's_order": {"agree": 3, "disagree": 0}}, "DD-r²SCAN against HSE06": {"on_each_member's_sign": {"agree": 3, "disagree": 0}, "on_each_pair's_order": {"agree": 3, "disagree": 0}, "mean_difference": 1.02, "mean_absolute_difference_as_percent_of_the_mean_size": 40.7, "mean_absolute_difference_in_changes_between_members_as_percent_of_their_mean_size": 18.5}, "HISS against HSE06": {"on_each_member's_sign": {"agree": 3, "disagree": 0}, "on_each_pair's_order": {"agree": 3, "disagree": 0}, "mean_difference": 0.6, "mean_absolute_difference_as_percent_of_the_mean_size": 24.0, "mean_absolute_difference_in_changes_between_members_as_percent_of_their_mean_size": 8.6}, "r²SCAN against HSE06": {"on_each_member's_sign": {"agree": 3, "disagree": 0}, "on_each_pair's_order": {"agree": 3, "disagree": 0}, "mean_difference": -0.83, "mean_absolute_difference_as_percent_of_the_mean_size": 33.2, "mean_absolute_difference_in_changes_between_members_as_percent_of_their_mean_size": 14.6}}}, {"quantity": "the mean of the two charges' relaxation energies, in eV", "methods_and_checks": ["DFT, in supercells of 120 to 224 sites, with the screened hybrid HSE06, r²SCAN with 1/ε∞ of exact exchange (DD-r²SCAN), the middle-range hybrid HISS and plain r²SCAN. Each has its own band edges and its own curves, along the line between the two charges' minima. A small v is a vacancy. These missed their lab check: 20 in HSE06, mostly in GaN, were too large by 0.17 eV on average (53% of their mean), as an offset and not a factor, though changes within a host were good to 28%."], "members": [{"member": "(+1/0)", "note": "Its own record has further notes. HSE06's, DD-r²SCAN's, HISS's and r²SCAN's rest on an extended curve.", "HSE06": 4.33, "DD-r²SCAN": 4.77, "HISS": 4.94}, {"member": "(0/-1)", "note": "r²SCAN's rests on an extended curve.", "HSE06": 1.49, "DD-r²SCAN": 1.71, "HISS": 1.72, "r²SCAN": 1.27}, {"member": "(-1/-2)", "note": "Its own record has further notes.", "HSE06": 1.42, "DD-r²SCAN": 1.5, "HISS": 1.51}]}, {"quantity": "the classical barrier to capturing an electron, in eV, where the level is in the gap and the curves give one under 2.5", "methods_and_checks": ["DFT, in supercells of 120 to 224 sites, with the screened hybrid HSE06, r²SCAN with 1/ε∞ of exact exchange (DD-r²SCAN), the middle-range hybrid HISS and plain r²SCAN. Each has its own band edges and its own curves, along the line between the two charges' minima. A small v is a vacancy. These missed their lab check: half of 16 in HSE06 were 0.12 to 2.3 eV where the measured activation energy is under 0.09, so a high one doesn't show that the real capture is slow."], "members": [{"member": "(+1/0)", "note": "Its own record has further notes. HSE06's is 0.0 to 0.2, by where the extension begins. r²SCAN's rests on an extended curve.", "r²SCAN": 0.08}, {"member": "(0/-1)", "note": "HSE06's is over 2.5."}, {"member": "(-1/-2)", "note": "Its own record has further notes."}]}, {"quantity": "the classical barrier to capturing a hole, in eV, where the level is in the gap and the curves give one under 2.5", "methods_and_checks": ["DFT, in supercells of 120 to 224 sites, with the screened hybrid HSE06, r²SCAN with 1/ε∞ of exact exchange (DD-r²SCAN), the middle-range hybrid HISS and plain r²SCAN. Each has its own band edges and its own curves, along the line between the two charges' minima. A small v is a vacancy. These missed their lab check: half of 16 in HSE06 were 0.12 to 2.3 eV where the measured activation energy is under 0.09, so a high one doesn't show that the real capture is slow."], "members": [{"member": "(+1/0)", "note": "Its own record has further notes. HSE06's, DD-r²SCAN's and r²SCAN's rest on an extended curve."}, {"member": "(0/-1)", "note": "HSE06's, DD-r²SCAN's and r²SCAN's rest on an extended curve.", "HSE06": 0.08, "r²SCAN": 0.0}, {"member": "(-1/-2)", "note": "Its own record has further notes. HSE06's, DD-r²SCAN's and r²SCAN's rest on an extended curve."}]}]}